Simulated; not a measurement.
{"formula": "ZrTi4Rh5", "space_group": "P4/mmm", "property": "relaxed structure and formation energy", "method": {"name": "r²SCAN", "program": "dft", "known_error": "On alloys and other crystals with few anions or none in our tests, it missed measured formation enthalpies by 0.05 eV per atom and volumes by 1.5% on average. Its competing phases and elements may have used any of our builds. Put on one zero, their energies agreed within 0.13 meV per atom in nine of ten, but about one magnetic run in fifty ended in another state."}, "notes": ["A learned potential took the relaxation's first steps, and DFT finished it. No distortion of lower symmetry was looked for, except any that an order of spins or orbitals brings, so the crystal may be unstable against one.", "The hull is built from a list of measured and predicted phases of these elements, in the same method. Most of those were relaxed by a learned potential and then loosely by DFT, which in a few left the potential's cell as it was.", "In our tests the cohesive energies of 22 transition metals missed by 0.4 eV per atom on average, and a compound carries its elements' errors in proportion.", "The states at the Fermi level are averaged over about 0.1 eV.", "A label such as Ti1 counts that element's sites, in the structure's order.", "The formation energy is relative to ω-Zr (lower in r²SCAN than its usual form), ω-Ti (lower in r²SCAN than its usual form) and fcc Rh.", "Our list of phases has no other structure of this formula, so none was compared."], "caution": "Some of these results are doubtful; see the notes after them.", "structure": {"cell": {"a": 3.069, "c": 16.267}, "sites": [["Zr", "1a", 0, 0, 0], ["Ti", "2g", 0, 0, 0.2112], ["Ti", "2g", 0, 0, 0.405], ["Rh", "1d", 0.5, 0.5, 0.5], ["Rh", "2h", 0.5, 0.5, 0.1247], ["Rh", "2h", 0.5, 0.5, 0.3105]], "relaxed_in": "r²SCAN", "before_relaxation": {"source": "a calculated one from the Alexandria database", "space_group": "P4/mmm", "cell": {"a": 3.094, "c": 16.29}, "sites": [["Zr", "1a", 0, 0, 0], ["Ti", "2g", 0, 0, 0.2116], ["Ti", "2g", 0, 0, 0.405], ["Rh", "1d", 0.5, 0.5, 0.5], ["Rh", "2h", 0.5, 0.5, 0.1243], ["Rh", "2h", 0.5, 0.5, 0.311]]}}, "values": {"formation_energy_eV_per_atom": -0.803, "energy_above_hull_meV_per_atom": 35, "cohesive_energy_eV_per_atom": 5.97, "band_gap_eV": 0.0, "states_at_fermi_level_per_eV_per_atom": 0.96, "unenhanced_sommerfeld_coefficient_mJ_per_K2_per_mol_of_atoms": 2.27, "density_g_per_cm3": 8.64, "volume_Å3_per_atom": 15.32, "magnetic_order": "none", "dimensions_of_bonding": 3, "is_polar": false, "nearest_neighbours_Å": {"Ti–Rh": 2.59, "Zr–Rh": 2.97}, "neighbours": {"Zr": "8 Rh at 2.97 Å, 4 Zr at 3.07 Å and 2 Ti at 3.44 Å", "Ti1": "8 Rh (4 at 2.59 and 4 at 2.70 Å), 5 Ti (4 at 3.07 and 1 at 3.15 Å) and 1 Zr at 3.44 Å", "Ti2": "8 Rh at 2.66 Å and 6 Ti (4 at 3.07, 1 at 3.09 and 1 at 3.15 Å)", "Rh1": "8 Ti at 2.66 Å and 6 Rh (4 at 3.07 and 2 at 3.08 Å)", "Rh2": "4 Ti at 2.59 Å, 4 Zr at 2.97 Å and 5 Rh (1 at 3.02 and 4 at 3.07 Å)", "Rh3": "8 Ti (4 at 2.66 and 4 at 2.70 Å) and 6 Rh (1 at 3.02, 4 at 3.07 and 1 at 3.08 Å)"}, "lowest_mixture_of_other_formulas": [{"formula": "TiRh", "space_group": "Cmcm", "share_of_atoms": 0.6, "formation_energy_eV_per_atom": -0.814, "structure_is_by_analogy": true}, {"formula": "ZrTiRh2", "space_group": "Cmcm", "share_of_atoms": 0.4, "formation_energy_eV_per_atom": -0.874, "structure_is_by_analogy": true}], "energy_above_that_mixture_meV_per_atom": 35}, "notes_on_the_results": {"notes": ["In a separate calculation of its elastic constants at 0 K, a strain lowered the structure's energy, so it came out mechanically unstable. These values are for it undistorted.", "No lower state came from starting with parallel or opposed spins."]}, "run_times": {"relaxation_and_ground_state": ["The learned potential PET-MAD, first guess at the structure, which DFT may not use (10 atoms): 11 s on 4 vCPUs (AMD EPYC).", "r²SCAN single point, 15 runs (10 atoms): from 11 s (256 k-points, light settings) to 36 s (256 k-points, spin-polarised, light settings) on 4 vCPUs (AMD EPYC), summing to 5.7 min.", "r²SCAN single point, 5 runs (20 atoms, 128 k-points, spin-polarised, light settings): 12 to 20 s each on 16 vCPUs (AMD EPYC), summing to 77 s.", "r²SCAN relaxation (10 atoms, 288 k-points, 7 steps): 11 s on 16 vCPUs (AMD EPYC).", "r²SCAN single point with band energies (10 atoms, 324 k-points, bands at 162 k-points): 10 s on 16 vCPUs (AMD EPYC).", "Together these used 50 vCPU-minutes."]}}